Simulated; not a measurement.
{"formula": "Sr2Pb2Cu3CmO8", "space_group": "P2/m", "property": "relaxed structure and formation energy", "method": {"name": "r²SCAN", "program": "dft", "known_error": "On compounds of Pa to Cm in our tests, with or without rVV10, it missed over 50 measured formation enthalpies by 0.07 to 0.08 eV per atom and 147 volumes by 2.2% on average."}, "notes": ["DFT took every step of the relaxation. No distortion of lower symmetry was looked for, except any that an order of spins or orbitals brings, so the crystal may be unstable against one.", "The values with spin–orbit coupling rest on a further run, with no atom moved and the spins started along c. All the others leave it out. With Pa to Cm we haven't tested the coupling's effect on the formation energy against measurement, and it can differ much between functionals and between programs.", "The hull is built from a list of measured and predicted phases of these elements, in the same method. Most of those were relaxed by a learned potential and then loosely by DFT, which in a few left the potential's cell as it was.", "In our tests the cohesive energies of 22 transition metals missed by 0.4 eV per atom on average, and a compound carries its elements' errors in proportion.", "In our tests the cohesive energies of Th to Cm missed by up to 1 eV per atom.", "Without spin–orbit coupling, which lowers free atoms of Tl, Pb, Bi and Po, the cohesive energy is too high.", "The density takes Cm's mass number as 247.", "A label such as Cu1 counts that element's sites, in the structure's order.", "Nearly all the compounds of Cm from which the hull is built are copies of like elements' compounds, so a missing competing phase is likelier than usual.", "r²SCAN binds monovalent Cu in oxides too weakly against divalent Cu and the metal, by about 0.1 eV for each Cu atom in our test against measurement. So it makes Cu₂O unstable against CuO and Cu, though the real one is stable.", "Curium has no stable isotope, so this crystal is radioactive.", "Its gap is called direct or indirect in the zone of the magnetic cell, which is twice as large as the crystal's primitive cell and folds its bands.", "Its band edges weren't searched for again with spin–orbit coupling, so its gap with that may be too wide. Its two gaps alone don't show whether spin–orbit coupling has inverted the bands.", "With spin–orbit coupling a gap in r²SCAN is usually too narrow, unless the bands are inverted, so it needn't be nearer the real one than the gap without.", "r²SCAN can choose the wrong magnetic order, or give one to a crystal that really has none."], "caution": "Some of these results are doubtful; see the notes after them.", "values": {"formation_energy_eV_per_atom": -1.868, "energy_above_hull_meV_per_atom": 12, "cohesive_energy_eV_per_atom": 4.83, "band_gap_eV": 0.43, "gap_is_direct": false, "least_direct_gap_eV": 0.51, "density_g_per_cm3": 8.22, "volume_Å3_per_atom": 14.59, "magnetic_order": "antiferromagnetic", "kind_of_order_is_decided_in_this_method": true, "net_moment_μB_per_formula_unit": 0.0, "formation_energy_with_spin_orbit_eV_per_atom": -1.835, "band_gap_with_spin_orbit_eV": 0.3, "dimensions_of_bonding": 3, "is_polar": false, "nearest_neighbours_Å": {"Cu–O": 1.85, "Pb–O": 2.16, "Cm–O": 2.46, "Sr–O": 2.59}, "neighbours": {"Sr": "9 O at 2.59 to 2.77 Å", "Pb": "5 O (1 at 2.16, 2 at 2.46 and 2 at 3.00 Å) [distorted PbO₃ trigonal pyramid]", "Cu1": "2 O at 1.85 Å (180° apart)", "Cu2": "5 O (4 at 1.92 to 1.94 and 1 at 2.28 Å) [CuO₅ square pyramid]", "Cm": "8 O (4 at 2.46 and 4 at 2.47 Å) [CmO₈ cube]", "O1": "1 Cu at 1.85 Å, 4 Pb (2 at 2.46 and 2 at 3.00 Å) and 1 Sr at 2.59 Å", "O2 and O3": "2 Cu at 1.92 to 1.94 Å (169 to 170° apart), 2 Cm at 2.46 to 2.47 Å and 2 Sr at 2.75 to 2.77 Å", "O4": "1 Pb at 2.16 Å, 1 Cu at 2.28 Å (Pb–O–Cu 177°) and 4 Sr at 2.76 Å"}, "shortest_distances_of_other_pairs_Å": {"Cu–Cm": 3.21, "Pb–Cu": 3.23, "Sr–Cu": 3.26, "Cu–Cu": 3.43, "Pb–Pb": 3.51, "Sr–Cm": 3.52, "Sr–Pb": 3.73, "Sr–Sr": 3.83, "Cm–Cm": 3.83}, "lowest_mixture_of_other_formulas": [{"formula": "SrCuO2", "space_group": "Cmcm", "share_of_atoms": 0.5, "formation_energy_eV_per_atom": -1.941, "structure_is_from": "the Materials Project"}, {"formula": "PbO", "space_group": "P4/nmm", "share_of_atoms": 0.25, "formation_energy_eV_per_atom": -1.248, "structure_is_from": "the Materials Project"}, {"formula": "CuCm2O4", "space_group": "I4/mmm", "share_of_atoms": 0.219, "formation_energy_eV_per_atom": -2.732, "structure_is_by_analogy": true}, {"formula": "Cu", "share_of_atoms": 0.031}], "energy_above_that_mixture_meV_per_atom": 12}, "structure": {"cell": {"a": 3.856, "b": 3.828, "c": 15.812, "beta": 90.79}, "sites": [["Sr", "2m", 0.0142, 0, 0.7226], ["Pb", "2n", 0.4949, 0.5, 0.8889], ["Cu", "1a", 0, 0, 0], ["Cu", "2n", 0.4936, 0.5, 0.3917], ["Cm", "1c", 0, 0, 0.5], ["O", "2m", 0.095, 0, 0.8858], ["O", "2m", 0.4945, 0, 0.4029], ["O", "2n", 0.0057, 0.5, 0.5978], ["O", "2n", 0.4842, 0.5, 0.2474]], "relaxed_in": "r²SCAN", "before_relaxation": {"source": "a guess, made by putting other elements into another crystal's structure, with its cell estimated from like compounds, by learned potentials and a fit to DFT's volumes", "space_group": "P-1", "cell": {"a": 3.825, "b": 3.85, "c": 15.901, "alpha": 89.33, "beta": 89.75, "gamma": 89.74}, "sites": [["Sr", "2i", 0.0008, 0.0052, 0.2768], ["Pb", "2i", 0.498, 0.5062, 0.8891], ["Cu", "1a", 0, 0, 0], ["Cu", "2i", 0.4997, 0.4992, 0.6097], ["Cm", "1b", 0, 0, 0.5], ["O", "2i", 0.0001, 0.501, 0.4028], ["O", "2i", 0.0314, 0.0913, 0.1137], ["O", "2i", 0.4959, 0.4976, 0.7529], ["O", "2i", 0.4995, 0.0002, 0.5974]]}}, "notes_on_the_results": {"notes": ["The crystal's relaxation began in space group P-1 with 16 atoms in the primitive cell, and ended within 0.03 Å of the higher symmetry of space group P2/m.", "Through its 9 O, Sr shares faces with 4 Sr, 4 Cu and 1 Cm, edges with 4 Pb, and corners with 4 Sr, 1 Cu and 4 Cm. Through its 5 O, Pb shares edges with 4 Sr and 4 Pb, and corners with 4 Pb (Pb–O–Pb 168°) and 5 Cu. Through its 2 O, Cu1 shares corners with 2 Sr and 8 Pb. Through its 5 O, Cu2 shares faces with 4 Sr, edges with 4 Cm, and corners with 1 Pb and 4 Cu (Cu–O–Cu 169 to 170°). Through its 8 O, Cm shares faces with 2 Sr, edges with 8 Cu and 4 Cm, and corners with 8 Sr.", "The formation energy is relative to fcc Sr (ferromagnetic in r²SCAN, unlike the real metal; the moments lower that metal by about 8 meV per Sr atom), fcc Pb, fcc Cu, antiferromagnetic distorted double hcp Cm and O₂ molecules.", "Another structure of this formula, one built by analogy with a form of Sr₂Pb₂GdCu₃O₈, in space group P4/mmm, lies 4 meV per atom above the crystal, which counts as a tie, and has nearly the same volume.", "Without a U, the gap in r²SCAN of a compound with moments on an open d shell can be several times too narrow."]}, "run_times": {"relaxation_and_ground_state": ["r²SCAN single point, 2 runs (16 atoms, 36 k-points, spin-polarised): 1.7 to 1.9 min each on 4 vCPUs (Intel Xeon).", "r²SCAN single point, 17 runs (spin-polarised, light settings): from 23 s (16 atoms, 140 k-points) to 2.0 min (32 atoms, 70 k-points) on 16 vCPUs, summing to 22 min.", "r²SCAN relaxation, 5 runs (spin-polarised): from 5.4 min (16 atoms, 160 k-points, 10 steps) to 9.8 min (16 atoms, 392 k-points, 6 steps) on 16 vCPUs (Intel Xeon), summing to 36 min.", "r²SCAN single point with band energies, 3 runs (32 atoms, spin-polarised): from 90 s (32 k-points, bands at 13 k-points) to 8.0 min (100 k-points, bands at 147 k-points) on 16 vCPUs (Intel Xeon), summing to 16 min.", "r²SCAN+SOC single point with band energies (32 atoms, 32 k-points, bands at 13 k-points): 20 min on 16 vCPUs (Intel Xeon).", "Together these used 25 vCPU-hours."]}}